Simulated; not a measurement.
{"formula": "SrNiIrP2", "space_group": "I-4m2", "property": "optical response and colour of a metal", "method": {"name": "r²SCAN", "program": "dft", "known_error": "In our tests on 21 metals, its reflectance near 633 nm missed the measured one by 4 percentage points in the median, but by 19 to 28 in copper, TiN and AuAl₂, and in an earlier test by 38 in VN."}, "notes": ["The spectrum is that of independent particles, without local fields or spin–orbit coupling. The free electrons' damping isn't calculated, but taken as 0.1 eV. The transitions between bands are smeared by 0.1 eV, and their lifetimes, which would smooth peaks and dips, are left out.", "A reflectance is a flat surface's at normal incidence, and the colour is that of its mirror reflection in daylight. They and ε are means over polarisations. The film is free-standing and has that mean ε, and the sunlight is AM1.5G. The sphere is far smaller than the wavelength, and a value for a range is a mean over photon energy. The dip is the lowest clear local minimum from 390 to 750 nm, and its place is only rough.", "The lowest plasmon is taken as the first energy at which ε₁ rises through zero with an ε₂ under 2, or under 5 if that zero is sharp. The strongest peak of energy loss can lie far higher. Over 8 eV ε₁ often grazes zero, so the plasmon can be many eV wide, and another zero could have counted. Its energy hasn't been tested against measurement."], "values": {"unscreened_plasma_energy_of_free_electrons_eV": 4.51, "least_unscreened_plasma_energy_over_polarisations_eV": 3.48, "polarisation_of_plasmon_and_onset": "across c", "lowest_plasmon_eV": 16.57, "interband_onset_eV": null, "reflectance_percent": {"450 nm": 32, "550 nm": 34, "633 nm": 49, "650 nm": 51}, "permittivity_at_633_nm": {"ε1": -3.0, "ε2": 7.4}, "dip_in_reflectance": {"wavelength_nm": 480, "reflectance_percent": 29}, "interband_ε2": {"0.5 eV": 50, "0.75 eV": 31, "1 eV": 24, "1.25 eV": 16, "1.5 eV": 11, "2 eV": 6.5, "3 eV": 8.3, "5 eV": 5.9}, "plasmonic_quality_−ε1/ε2_at_633_nm": 0.4, "colour_CIELAB": {"L*": 66, "a*": 11, "b*": 6, "C*": 12}, "sunlight_absorbed_by_an_opaque_piece_percent": 46, "daylight_through_a_10_nm_film_percent": 52, "width_of_hyperbolic_range_eV": 0.0, "absorption_of_a_small_sphere_in_water_um2_per_um3": {"400 to 700 nm": 24, "700 to 1350 nm": 9.2}, "mean_interband_ε2_from_800_to_2500_nm": 24}, "structure": {"cell": {"a": 3.916, "c": 11.691}, "sites": [["Sr", "2a", 0, 0, 0], ["Ni", "2c", 0, 0.5, 0.25], ["Ir", "2d", 0, 0.5, 0.75], ["P", "4e", 0, 0, 0.3538]], "relaxed_in": "r²SCAN", "starting_structure": "a calculated one from the Alexandria database"}, "ground_state": {"method": "r²SCAN", "program": "dft", "energy_above_hull_meV_per_atom": 101, "magnetic_order": "none"}, "notes_on_the_results": {"notes": ["The free electrons' plasma energy is 4.51 eV (5.0 across c and 3.5 along c). The plasmon is given for light polarised across c, where the crystal conducts best. That polarisation's ε₁ first rises through zero at 2.07 eV, but with an ε₂ of 7.3 that is too damped to count as a plasmon. The lowest zero that is sharp, or has little loss, is the plasmon at 16.57 eV.", "Up to 8 eV, the mean ε₂ of the transitions between bands has a local peak of 8.8 at 2.9 eV. For light polarised across c, the ε₂ of the transitions between bands is already over 1 at 0.3 eV, the lowest energy that is looked at, so no onset is given. A clear window, in which it stays under 1 just above the plasmon, is looked for only where the plasmon lies under 5 eV.", "At 633 nm, by axis, ε is −2.2 + 8.4i across c and −4.6 + 5.4i along c. Depending on the polarisation, it reflects 46% across c and 57% along c, a contrast of 11 points.", "Between 0.5 and 5 eV, a small sphere of it in water absorbs with its most prominent peak at 2.06 eV, where its cross-section for each volume is 34 μm² per μm³ and ε is −2.9 + 4.2i for the polarisation that absorbs most. By 5 eV that cross-section has risen further, to 58. The sphere's plasmon needs ε₁ near −3.5 and a small ε₂.", "From 3.77 eV to 4.50 eV, ε₁ is negative for one polarisation and positive for another, and that is the widest of several such stretches. But to count as hyperbolic it has to be larger in size than ε₂ in both, and no such range is 0.05 eV wide. Within that stretch it comes nearest at 4.24 eV, where ε is −1.8 + 7.0i across c and 5.2 + 4.4i along c."]}, "run_times": {"this_property": ["r²SCAN single point with independent-particle optics (5 atoms, 800 k-points, 400-point k-mesh for the optics, 71 bands, k·p interpolation between the k-points): 42 s on 4 vCPUs (AMD EPYC)."]}}